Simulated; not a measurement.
{"formula": "HfS3", "space_group": "Cmcm", "property": "point defect", "of": {"defect": "P on S's site", "site": ["S", "8g", 0.2042, 0.9111, 0.25]}, "method": {"name": "r²SCAN+rVV10 supercell at one k-point, searched from several starting structures in PBEsol, corrected for its size, and set against HSE06's band edges", "program": "VASP 6.6.1, with our DFT code for the band edges and the permittivity, and pydefect 0.10.1 for the correction", "known_error": "Twenty-four acceptors' levels were 0.26 eV from measured ones on average, and mostly too deep; formation energies were 0.5 eV off for Schottky and Frenkel pairs, nearly all in halides, and a like calculation of neutral oxygen vacancies was 0.8 eV off."}, "notes": ["Charges from +3 to −1 were calculated, in a supercell of 48 atoms whose images lie 10.1 Å apart. There, at one mean-value k-point, away from Γ, VASP relaxed 19 defect structures with PBEsol, and then, with r²SCAN+rVV10, the best at each charge that the defect held. A relaxation stops, often at its first step in the second functional, once it is predicted to gain under 4 meV more in the first or 8 meV in the second, and that gain is counted. One that runs out of steps may have up to 50 meV left. The size correction (after Kumagai and Oba) uses a static permittivity of 5.5 to 14.3 by axis. Of two sites it is on the one that is lowest at a charge of −1, by 0.77 eV in PBEsol. Its other charges were started only there, and on another site its levels may differ.", "The remaining notes are on the crystal's structure and ground state.", "The gap in r²SCAN+rVV10 is typically 20 to 30% too narrow, by our tests."], "caution": "Some of these results are doubtful; see the notes after them.", "structure": {"cell": {"a": 5.1, "b": 18.193, "c": 3.596}, "sites": [["Hf", "4c", 0, 0.1742, 0.25], ["S", "4c", 0, 0.7239, 0.25], ["S", "8g", 0.2042, 0.9111, 0.25]], "relaxed_in": "r²SCAN+rVV10", "starting_structure": "a calculated one from the Alexandria database"}, "values": {"host_band_gap_eV": 1.79, "stable_charges": [3, 1, 0, -1], "further_charges_may_be_stable": true, "transition_levels": [{"charges": "+3/+1", "above_valence_band_eV": 0.21, "below_conduction_band_eV": 1.58}, {"charges": "+1/0", "above_valence_band_eV": 0.67, "below_conduction_band_eV": 1.12}, {"charges": "0/-1", "above_valence_band_eV": 1.13, "below_conduction_band_eV": 0.66}], "formation_energy_with_fermi_level_at_valence_band_top_eV": {"+3": 1.05, "+2": 1.32, "+1": 1.48, "0": 2.15, "-1": 3.28}, "formation_energy_with_fermi_level_in_mid_gap_eV": 2.15, "growth_for_these_energies": {"favours_the_defect": "most", "chemical_potentials_from_elements_at_0_K_eV": {"P": -0.58, "S": -0.12}, "in_equilibrium_with": ["solid HfS₂ from the Materials Project", "solid HfP₂S₇ (structure by analogy)"]}, "unpaired_electrons": {"+3": 0, "+1": 0, "0": 1, "-1": 0}, "capture_of_a_carrier": {"charge_before": -1, "captures": "hole", "zero_phonon_line_eV": 1.13, "relaxation_energy_eV": 0.26, "mean_phonon_energy_meV": 30, "huang_rhys_factor": 8.6, "classical_barrier_to_nonradiative_capture_eV": 0.73, "emission_peak_if_radiative_eV": 0.87, "emission_width_at_300_K_eV": 0.29}}, "ground_state": {"method": "r²SCAN+rVV10", "program": "our DFT code", "energy_above_hull_meV_per_atom": 8, "magnetic_order": "none"}, "notes_on_the_results": {"notes": ["Aligned by the mean electrostatic potential, HSE06's valence-band top lies 0.35 eV below r²SCAN+rVV10's, and its conduction-band bottom 0.20 eV above r²SCAN+rVV10's, whose gap is 1.25 eV with the supercell's settings. These values leave out spin–orbit coupling, which hardly changes the ground state's gap. Unless it is said below, a deep level stays put while those edges move, so its depth changes by that edge's shift.", "The level (+3/+1) takes more than one electron at once, but there the charge +2 lies 0.06 eV higher, so near that a negative U isn't shown.", "At a charge of −1, it has 1 S at 2.16 Å and 2 Hf at 2.55 Å, where S had 1 S at 2.08 Å and 2 Hf at 2.59 Å. At a charge of 0, with one unpaired electron and 42% of the atoms' spin on one P, it has 1 S at 2.09 Å, where S had 1 S at 2.08 Å. At a charge of +1, it has 2 S at 2.10 to 2.17 Å, where S had 1 S at 2.08 Å, and lies 0.8 Å off the site, and one S atom has moved 0.8 Å towards the defect's site. At a charge of +3, it has 3 S at 2.08 to 2.21 Å, where S had 1 S at 2.08 Å, and lies 1.4 Å off the site, and 2 S atoms have moved 0.5 to 0.7 Å towards the defect's site.", "At a charge of −1 the defect can capture a hole from the valence-band top, which frees 1.13 eV. The atoms then move, by 1.8 amu^½ Å in mass-weighted distance, and give 0.26 eV to phonons, so the emission peaks at 0.87 eV. Of that relaxation, 0.09 eV is the correction for the cell's size, mostly for the ions' polarisation beyond it. The motion and its forces are only those within the cell. By the forces that set off that motion, the phonons' mean energy is 30 meV, and so the Huang–Rhys factor is 8.6. That makes the band 0.21 eV wide at half its height in the cold, and 0.29 eV at 300 K. The two states' parabolas cross 0.73 eV up, which is the classical barrier to capture without light. Any error in HSE06's gap passes into these energies. Stiff modes rule the phonons' mean energy, so the Huang–Rhys factor is a lower bound. In our tests in GaN, this method's emission peaks were 0.15 to 0.9 eV too low.", "That near the valence-band top, and at so high a charge, (+3/+1) may not lie in the gap at all, given the error of the correction for the cell's size.", "The level (+3/+1) lies inside r²SCAN's own valence band, and would leave the gap if it moved with that edge to HSE06's. Only the nearest neighbours are listed, so longer bonds may be left out.", "The remaining notes are on the crystal's structure and ground state.", "The crystal lies 8 meV per atom above another structure of this formula, one from the Materials Project in space group P2_1/m."]}, "run_times": {"this_property": ["Our DFT code, r²SCAN single point, 2 runs (8 atoms): 8 s (60 k-points) and 10 s (224 k-points) on 4 vCPUs (AMD EPYC).", "Our DFT code, r²SCAN single point with band energies, 2 runs (8 atoms, 60 k-points): 6 s (bands at 4 k-points) and 10 s (bands at 68 k-points) on 4 vCPUs (AMD EPYC).", "Our DFT code, HSE06 single point with band energies (8 atoms, 96 k-points, bands at 1 k-point): 47 s on 16 vCPUs (AMD EPYC).", "Our DFT code, r²SCAN single point with band energies (8 atoms, 140 k-points, bands at 4 k-points): 5 s on 4 vCPUs (AMD EPYC).", "Our DFT code, r²SCAN DFPT Γ-point phonons, permittivity and Born charges with their ground state (8 atoms, 140 k-points, 480-point k-mesh for the density and further k-points of its own for the field's response): 55 s on 16 vCPUs (AMD EPYC).", "pydefect, finite-size charge corrections, 22 runs: 2 to 3 s each on 4 vCPUs (AMD EPYC), summing to 54 s.", "Its runs, timed or not, include those on the perfect crystal, and any on an element, but not those behind its hull of competing phases."]}}